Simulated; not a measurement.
{"formula": "NaZnCo2F8", "space_group": "Cmmm", "property": "altermagnetism and spin splitting", "method": {"name": "r²SCAN+U (U = 2.3 eV on Co)", "program": "dft", "known_error": "Its classing of a given order agreed with a second analysis for all 137 antiferromagnets in our tests, so it is as sure as the calculated order and structure."}, "notes": ["These values belong to the calculated collinear order, which may well not be the real one, and another order would have others.", "The remaining notes are on the crystal's structure and ground state.", "In our tests on five chlorides and bromides, the gap in r²SCAN with a U was up to 1.5 eV too narrow. We have tested no fluoride, whose gap may be several eV too narrow.", "r²SCAN+U can choose the wrong magnetic order, or give one to a crystal that really has none."], "structure": {"cell": {"a": 6.595, "b": 6.8, "c": 6.331}, "sites": [["Na", "2a", 0, 0, 0], ["Zn", "2d", 0, 0, 0.5], ["Co", "4l", 0, 0.5, 0.2504], ["F", "4i", 0, 0.323, 0], ["F", "4j", 0, 0.3079, 0.5], ["F", "8o", 0.2101, 0, 0.2708]], "relaxed_in": "r²SCAN+U (U = 2.3 eV on Co)", "starting_structure": "a calculated one from the Alexandria database"}, "values": {"is_altermagnet": false, "largest_spin_moment_within_a_sphere_μB": 2.9}, "ground_state": {"method": "r²SCAN+U", "program": "dft", "energy_above_hull_meV_per_atom": 29, "magnetic_order": "antiferromagnetic"}, "notes_on_the_results": {"notes": ["In the calculated order, spins are parallel out to 3.17 Å, and opposed in all of the Co–Co pairs at 4.74 Å and in all at 5.70 Å. The real crystal's pattern can be another.", "It isn't an altermagnet, since a translation takes one spin's atoms to the other's, which makes the two spins' bands the same at every k-point. None of the orders that were searched is one."]}}